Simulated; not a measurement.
{"fragment": "H", "formula": "H", "covered_by": "(Cp)*, 3 in the cell, or 1.9 a nm²", "abbreviations": {"Cp": "cyclopentadienyl, C5H5"}, "face": "Ru(0001)", "about": "Part of a network of reactions for the thermal atomic layer deposition of Ru on itself. The slab was cut from the crystal at rev-vdW-DF2's lattice (a = 2.711, c = 4.276 Å), and is 6.4 Å thick, with its lowest 50% of atoms held. In rev-vdW-DF2's tests of this slab with Cl, CO and an adatom, a finer k-mesh than the energies' moved an energy of adsorption by up to 0.01 eV (0.5%), a wider cell (where the site was the same) by 0.01 eV (0.6%), and more held layers by 0.07 eV (3.3%), where the percentages are of those energies' mean size.", "method": "Plane-wave PAW DFT in our DFT code. rev-vdW-DF2 made the structures and vibrations, from starts that learned potentials proposed, and r²SCAN+rVV10, optB88-vdW and RPBE are single points on those structures. optB88-vdW is close kin to rev-vdW-DF2, so their agreement shows little. RPBE has no dispersion, so it binds large fragments too weakly, to the slab and to each other. A star marks what is adsorbed. Energies are electronic, with no zero-point energy unless they say so. PET-MAD ran with D3 dispersion. The slab is Ru100, with its lowest 50 atoms held, in a cell of 1.59 nm² by 22.5 Å, with a dipole correction. Its k-mesh is 2×2 shifted for structures and 3×3 shifted for energies, which are extrapolated from a Gaussian smearing of 0.2 eV. Each energy had a search for lower electronic states. rev-vdW-DF2's also tested for a magnet, and the other methods have spin only where it found one. In a bond or a structure the slab's atoms are marked (s) and the layer's (l), and z is from the slab's highest atom under the layer alone. Atoms count as bonded within 1.22 times the sum of their covalent radii plus 0.1 Å, and hollows of different stacking aren't told apart. Wavenumbers are with the slab held still, so by the reduced mass the stretch of a bond to one of its atoms is too low, by up to about half where that atom is much the lighter. The layer is held still too, so the stretch of a heavy atom's bond to one of its light atoms can be several times too low. The layer's copies are spectators, and whatever the equation names is added to them. Every structure has that same count, which stay whole on the slab but are arranged anew, and its energy is taken against the layer alone, as its own search arranged it, which needn't be the lowest way. What is added can squeeze the spectators into the rest of a small cell, which can cost more than on a wide face at this coverage. Only a metal atom that is added, bare or in a complex, may bond to spectators, and not if one of its ligands is their like. Any other bond to one counts as another species, and so as another step. Whether such a layer would form, or last at a process's temperature, isn't tested here.", "the_layer_alone_in_rev-vdW-DF2": {"copies_by_their_bonds": {"C to 1 Ru (×5)": 3}}, "known_errors": ["Against 9 binding energies of H, O and small molecules on Ru, Rh and Ir, derived from measurements, the mean absolute error was 0.33 eV (29% of the mean size) in rev-vdW-DF2, 0.49 (43%) in r²SCAN+rVV10, 0.33 (29%) in optB88-vdW and 0.29 (25%) in RPBE. In rev-vdW-DF2, all of them were too strong. RPBE's error is mostly that of NH₃ and two alkanes, which it binds too weakly or not at all. In rev-vdW-DF2, 7 differences between them of over 0.2 eV (0.61 on average) were 25% off, and 100% had the right sign. So rev-vdW-DF2 missed our pass mark (0.2 eV and 25%, with differences under 50% off and 85% right in sign). Trends between faces are barely tested. No measured case had a halogen, a precursor or a large ligand, or was on Mo or a compound.", "That check is of clean faces. Among spectators only two values were checked, water's binding among O on Ru and CO's barrier to burning among O on Rh (with 0.44 of a layer, against the measured 0.5), and the mean absolute error was 0.18 eV (20% of the mean size) in rev-vdW-DF2, 0.33 (37%) in r²SCAN+rVV10, 0.18 (21%) in optB88-vdW and 0.27 (30%) in RPBE. These are too few for a pass.", "A lower arrangement may exist. A fragment that is no step's reactant has seldom had such a start.", "Of 161 random states and tops on covered faces, a search twice as long from another seed found one lower by over 0.1 eV for 29 (18%), by 1.12 eV at most, and only a higher one for 25. It found one for 1 of the 2 that had none.", "In 14 random cases with no spin in the narrower cells, VASP's r²SCAN+rVV10 gave the saddles' heights over their two ends within 0.008 eV of this program's on average (1.0% of their mean size), and 0.04 eV at worst."], "search": "The learned potential PET-MAD relaxed 56 starts, and then 32 changes to the lowest. Another learned potential relaxed the lowest again. DFT relaxed 4 of the proposed structures.", "reaction": "0.5 H2(g) → H*", "its_energy_eV": {"covered": {"rev-vdW-DF2": -0.59, "r²SCAN+rVV10": -0.69, "optB88-vdW": -0.53, "RPBE": -0.43, "range": "0.26 eV, 46% of their mean size (0.16 eV without RPBE)", "signs": "agree"}, "clean": {"rev-vdW-DF2": -0.62, "r²SCAN+rVV10": -0.73, "optB88-vdW": -0.56, "RPBE": -0.47}}, "rise_from_the_clean_face_eV": {"rev-vdW-DF2": 0.03, "r²SCAN+rVV10": 0.04, "optB88-vdW": 0.02, "RPBE": 0.04, "range": "0.02 eV, of values near zero (0.02 eV without RPBE)", "signs": "too near zero to tell"}, "in_rev-vdW-DF2": {"bonded": "H to 3 Ru", "bonded_on_the_clean_face": "H to 3 Ru", "bonds_to_the_slab_Å": {"H1–Ru(s)": [1.9, 1.91, 1.92]}, "bader_charge_e": -0.28, "work_function_eV": {"the_layer_alone": 3.97, "with_it": 3.97}, "wavenumbers_cm-1": "763 784 1095", "to_the_nearest_spectators_Å": ["H1–H(l) 3.03", "H1–H(l) 3.74", "H1–H(l) 4.81"], "structure_Å": "H1 0.00 0.00 1.00; Ru(s) -0.01 -1.56 -0.09; Ru(s) -1.38 0.77 -0.08; Ru(s) 1.37 0.77 -0.08; H(l) -0.31 2.58 2.54; H(l) -0.38 -3.38 2.54; H(l) 4.62 -0.03 2.37"}, "notes": ["Some of the clean face's values are from a cell of another width."], "run_times": ["a search for a fragment's layers with the learned potential PET-MAD (180 atoms): 3,117 s on 16 vCPUs (AMD EPYC).", "anneals by molecular dynamics, and relaxations with a learned potential, and not DFT (130 atoms): 112 s on one shared H100.", "relaxations with a learned potential, and not DFT, 2 runs (130 to 131 atoms): 1 to 2 s each on one shared H100.", "rev-vdW-DF2 relaxation of a slab in our DFT code, 8 runs (130 to 131 atoms): 353 to 824 s each on 16 vCPUs (AMD EPYC).", "rev-vdW-DF2 single point on a slab in our DFT code, with a search for lower electronic states, 4 runs (130 to 131 atoms): 76 to 1,208 s each on 16 vCPUs (AMD EPYC).", "a search for a fragment's poses with the learned potential PET-MAD (101 atoms): 45 s on 16 vCPUs (AMD EPYC).", "a search for a fragment's poses among spectators with the learned potential PET-MAD (131 atoms): 327 s on 16 vCPUs (AMD EPYC).", "r²SCAN+rVV10 single point on a slab in our DFT code, with a search for lower electronic states, 2 runs (130 to 131 atoms): 433 to 439 s each on 16 vCPUs (AMD EPYC).", "optB88-vdW single point on a slab in our DFT code, with a search for lower electronic states, 2 runs (130 to 131 atoms): 132 to 177 s each on 16 vCPUs (AMD EPYC).", "RPBE single point on a slab in our DFT code, with a search for lower electronic states, 2 runs (130 to 131 atoms): 126 to 143 s each on 16 vCPUs (AMD EPYC).", "rev-vdW-DF2 force constants of an adsorbate by finite differences in our DFT code (131 atoms): 269 s on 16 vCPUs (AMD EPYC)."]}